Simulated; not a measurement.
{"formula": "Si0.625Cr0.375Se2", "space_group": "P2_1/c", "property": "random alloy", "of": {"alloy": "Si1-xCrxSe2", "x": 0.375}, "method": {"name": "r²SCAN+rVV10 on a special quasirandom cell of 48 atoms, at 0 K and without the entropy of mixing", "program": "The DFT code, and icet 4.0 for the arrangement", "known_error": "We have no test on such alloys, and in our tests on eight alloys of two metals, the mixing energy missed the measured or fitted one by 17 meV per atom on average, and by 48 in Cu–Au."}, "notes": ["In our tests on metals, r²SCAN made strong magnets' moments 14% too large on average, and gave moments to many that have no magnetic order, which can also shift a mixing energy.", "Without a U, r²SCAN's gap in a compound with moments on an open d shell can be several times too narrow, or missing.", "The distances are means over each shared site's 4 nearest atoms.", "Cr is spread evenly over 2 kinds of site, though real atoms may prefer one."], "caution": "Some of these results are doubtful; see the notes after them.", "structure": {"cell": {"a": 6.432, "b": 16.463, "c": 6.288, "beta": 104.45}, "sites": [[{"Si": 0.625, "Cr": 0.375}, "4e", 0.13, 0.0646, 0.1327], [{"Si": 0.625, "Cr": 0.375}, "4e", 0.3905, 0.1951, 0.3866], ["Se", "4e", 0.0128, 0.0518, 0.7586], ["Se", "4e", -0.0242, 0.6843, 0.2385], ["Se", "4e", 0.5243, 0.1898, 0.7637], ["Se", "4e", 0.4952, 0.0733, 0.266]], "relaxed_in": "r²SCAN+rVV10", "starting_structure": "one between the relaxed SiSe2 and CrSe2, both begun in the structure of SiSe2, which is a calculated one from the Materials Cloud three-dimensional crystals database, as copied in the data set Massive Atomic Diversity"}, "values": {"mixing_energy_meV_per_atom": 10.4, "interaction_parameter_eV_per_shared_site": 0.133, "formation_energy_eV_per_atom": -0.422, "net_spin_moment_μB_per_atom": 0.25, "mean_sizes_of_spin_moments_in_atomic_spheres_μB": {"Cr": 2.26, "Se": 0.07}, "density_g_per_cm3": 4.02, "volume_Å3_per_atom": 26.86, "volume_above_vegards_law_percent": 0.2, "mean_nearest_neighbour_distances_Å": {"Si–Se": 2.29, "Cr–Se": 2.32}}, "ground_state": {"method": "r²SCAN+rVV10", "program": "dft", "energy_above_hull_meV_per_atom": 154}, "notes_on_the_results": {"notes": ["Those differ slightly, which adds to the error of any difference between the runs, and can by itself fail a check.", "The cell has no gap in r²SCAN+rVV10, so HSE06 wasn't run.", "CrSe2 keeps this space group, but differs much from SiSe2 in its atoms' places or its cell's shape, and the mixing energy and Vegard's law are taken from that form.", "Among measured and predicted phases the hull is of another form of SiSe2 (P2_1/c), Cr2Se3 (R-3) and Se, and lies 144 meV per atom below those end members.", "The mixing energy takes the end members on the cell's own k-points, and would be 10.4 meV per atom with them on their usual meshes. In our tests on small cells of metals, the k-points left errors of up to 4 meV per atom in the mixing energy.", "The cell's spins were started in the ferromagnetic order that was found for CrSe2. No other start was tried, so a lower state may exist, and a real alloy's spins may be disordered. The mixing energy is taken from each end member's own lowest state, which for SiSe2 has no moments.", "Of its spins, 3 of the 3 on Se ended against the net moment, and none had turned over.", "The structure is the supercell's average, in SiSe2's symmetry, and the atoms lie up to 0.12 Å from its sites. A learned potential took the relaxation's first steps, and DFT finished it.", "The formation energy is relative to diamond Si, antiferromagnetic bcc Cr and trigonal Se.", "The SiSe₂ on the hull lies 15 meV per atom below a measured form, which is in space group Ibam (COD 2107125)."]}, "run_times": {"this_property": ["The learned potential PET-MAD, first guess at the structure, which DFT may not use (24 atoms): 15 s on 4 vCPUs (AMD EPYC).", "r²SCAN+rVV10 single point (24 atoms, 16 k-points, spin-polarised): 15 s on 16 vCPUs (AMD EPYC).", "r²SCAN+rVV10 relaxation (24 atoms, 16 k-points, 9 steps): 30 s on 16 vCPUs (Intel Xeon).", "r²SCAN+rVV10 relaxation (24 atoms, 64 k-points, 2 steps): 4 s on one H100 GPU.", "r²SCAN+rVV10 single point with band energies (24 atoms, 16 k-points, bands at 63 k-points): 3 s on one H100 GPU.", "r²SCAN+rVV10 single point with band energies (24 atoms, 16 k-points, bands at 12 k-points): 43 s on 4 vCPUs (Intel Xeon).", "r²SCAN+rVV10 single point with band energies (24 atoms, 16 k-points, bands at 30 k-points): 47 s on 16 vCPUs (Intel Xeon).", "The learned potential PET-OMat, first guess at the structure, which DFT may not use (24 atoms): 16 s on 4 vCPUs (AMD EPYC).", "r²SCAN+rVV10 single point, 95 runs: from 9 s (24 atoms, 60 k-points, light settings) to 3.5 min (24 atoms, 60 k-points, spin-polarised, light settings) on 16 vCPUs, summing to 91 min.", "r²SCAN+rVV10 relaxation, 27 runs: from 28 s (24 atoms, 24 k-points, spin-polarised, 4 steps) to 11 min (24 atoms, 64 k-points, spin-polarised, 18 steps) on 16 vCPUs, summing to 72 min.", "r²SCAN+rVV10 single point, 6 runs (spin-polarised, light settings): from 5.8 min (24 atoms, 60 k-points) to 15 min (48 atoms, 36 k-points) on 16 vCPUs, summing to 56 min.", "r²SCAN+rVV10 single point, 6 runs (spin-polarised, light settings): from 7.5 min (48 atoms, 36 k-points) to 17 min (24 atoms, 60 k-points) on 32 vCPUs, summing to 77 min.", "r²SCAN+rVV10 single point, with its SCF unconverged, 2 runs (24 atoms, 60 k-points, spin-polarised, light settings): 7.3 to 13 min each on 16 vCPUs (AMD EPYC).", "r²SCAN+rVV10 single point with band energies, 5 runs (spin-polarised): from 2.4 min (24 atoms, 168 k-points, bands at 148 k-points) to 8.6 min (48 atoms, 90 k-points, bands at 103 k-points) on 16 vCPUs, summing to 23 min.", "The learned potential PET-OMat, relaxations of the shaken end members, with the choice of their supercell (48 atoms): 1.8 min on 4 vCPUs (AMD EPYC).", "icet and the learned potential PET-OMat, search for a special quasirandom structure, and its relaxation to start DFT from (48 atoms): 2.6 min on 4 vCPUs (AMD EPYC).", "r²SCAN+rVV10 relaxation, unconverged (48 atoms, 36 k-points, spin-polarised, 6 steps): 86 min on 16 vCPUs (AMD EPYC).", "Together these used 134 vCPU-hours and 7 s of an H100.", "Its runs, timed or not, include those on its pure end members."]}}